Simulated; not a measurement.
{"formula": "LiYbSe2", "space_group": "P6_3/mmc", "property": "relaxed structure and formation energy", "method": {"name": "r²SCAN", "program": "our DFT code", "known_error": "On compounds other than oxides and halides in our tests, it missed measured formation enthalpies by 0.06 eV per atom and volumes by 1.6% on average. Its competing phases and elements may have used any of our builds. Put on one zero, their energies agreed within 0.13 meV per atom in nine of ten, but about one magnetic run in fifty ended in another state."}, "notes": ["A learned potential took the relaxation's first steps, and DFT finished it. No distortion of lower symmetry was looked for, except any that an order of spins or orbitals brings, so the crystal may be unstable against one.", "The values with spin–orbit coupling rest on a further run, with no atom moved and the spins started along c. All the others leave it out. In our tests on six compounds, our DFT code and VASP differed by 0.01 eV per atom on average in the coupling's effect on the formation energy.", "The hull is built from a list of measured and predicted phases of these elements, in the same method. Most of those were relaxed by a learned potential and then loosely by DFT, which in a few left the potential's cell as it was.", "The states at the Fermi level are averaged over about 0.1 eV.", "The formation energy is relative to bcc Li, fcc Yb and trigonal Se.", "r²SCAN binds trivalent Yb too weakly, by about 0.6 eV for each Yb atom beyond its usual error, and divalent YbCl₂ by 0.4, in our tests against measurement. It also puts Yb's filled 4f levels too high, which narrows the gap of a compound of divalent Yb or closes it.", "r²SCAN can give a metal moments that are too large, or that the real one lacks, and can choose the wrong order."], "caution": "Some of these results are doubtful; see the notes after them.", "values": {"formation_energy_eV_per_atom": -1.697, "energy_above_hull_meV_per_atom": 82, "cohesive_energy_eV_per_atom": 3.86, "band_gap_eV": 0.0, "states_at_fermi_level_per_eV_per_atom": 0.56, "unenhanced_sommerfeld_coefficient_mJ_per_K2_per_mol_of_atoms": 1.33, "density_g_per_cm3": 6.0, "volume_Å3_per_atom": 23.38, "magnetic_order": "antiferromagnetic", "kind_of_order_is_decided_in_this_method": true, "net_moment_μB_per_formula_unit": 0.0, "formation_energy_with_spin_orbit_eV_per_atom": -1.717, "band_gap_with_spin_orbit_eV": 0.0, "states_at_fermi_level_with_spin_orbit_per_eV_per_atom": 0.65, "dimensions_of_bonding": 3, "is_polar": false, "nearest_neighbours_Å": {"Yb–Se": 2.82, "Li–Se": 2.9}, "neighbours": {"Li": "6 Se at 2.90 Å [LiSe₆ trigonal prism]", "Yb": "6 Se at 2.82 Å [YbSe₆ octahedron]", "Se": "3 Yb at 2.82 Å and 3 Li at 2.90 Å"}, "lowest_mixture_of_other_formulas": [{"formula": "Li3Yb5Se8", "space_group": "R-3m", "share_of_atoms": 0.8, "formation_energy_eV_per_atom": -1.956, "structure_is_by_analogy": true}, {"formula": "Li2Se", "space_group": "Fm-3m", "share_of_atoms": 0.15, "formation_energy_eV_per_atom": -1.429, "structure_is_from": "the Materials Project"}, {"formula": "Se", "share_of_atoms": 0.05}], "energy_above_that_mixture_meV_per_atom": 82}, "structure": {"cell": {"a": 4.046, "c": 13.193}, "sites": [["Li", "2c", "1/3", "2/3", 0.25], ["Yb", "2a", 0, 0, 0], ["Se", "4f", "1/3", "2/3", 0.6202]], "relaxed_in": "r²SCAN", "before_relaxation": {"source": "a guess, made by putting other elements into another crystal's structure, and relaxing or resizing it with learned potentials", "space_group": "P6_3/mmc", "cell": {"a": 4.024, "c": 13.27}, "sites": [["Li", "2c", "1/3", "2/3", 0.25], ["Yb", "2a", 0, 0, 0], ["Se", "4f", "1/3", "2/3", 0.6202]]}}, "notes_on_the_results": {"notes": ["Through its 6 Se, Li shares edges with 6 Li and 6 Yb, and corners with 6 Yb. Through its 6 Se, Yb shares edges with 6 Li and 6 Yb, and corners with 6 Li.", "Another structure of this formula, one built by analogy with a form of LiErSe₂, in space group R-3m, lies 42 meV per atom below the crystal. That structure has a formation energy of −1.739 eV per atom and 22.5 Å³ per atom, and is listed with 4 atoms in its primitive cell. On its own mesh of k-points, that structure's gap is zero in r²SCAN (a full calculation may find another magnetic order, and a gap that differs by about 1 eV).", "The relaxed crystal is itself among the listed phases, one built by analogy with a form of CsYbSe₂.", "With an open 4f shell on Yb, the crystal may really have a gap: in our tests r²SCAN left none in NaYbS₂, to which HSE06 gave 2.2 eV."]}, "run_times": {"relaxation_and_ground_state": ["The learned potential PET-MAD, first guess at the structure, which DFT may not use (8 atoms): 19 s on 4 vCPUs (AMD EPYC).", "Our DFT code, r²SCAN single point, 14 runs: from 13 s (8 atoms, 243 k-points, light settings) to 55 s (8 atoms, 576 k-points, spin-polarised) on 4 vCPUs (Intel Xeon), summing to 6.5 min.", "Our DFT code, r²SCAN single point, 7 runs (spin-polarised): from 15 s (16 atoms, 162 k-points, light settings) to 2.0 min (32 atoms, 108 k-points, light settings) on 16 vCPUs (Intel Xeon), summing to 4.7 min.", "Our DFT code, r²SCAN relaxation, 3 runs (spin-polarised): from 15 s (8 atoms, 243 k-points, 6 steps) to 49 s (16 atoms, 288 k-points, 4 steps) on 16 vCPUs (Intel Xeon), summing to 81 s.", "Our DFT code, r²SCAN single point with band energies (16 atoms, 288 k-points, bands at 131 k-points, spin-polarised): 97 s on 16 vCPUs (Intel Xeon).", "Our DFT code, r²SCAN single point with density of states (16 atoms, 48 k-points, 384-point k-mesh for the density of states, spin-polarised): 33 s on 16 vCPUs (Intel Xeon).", "Our DFT code, r²SCAN+SOC single point with density of states (16 atoms, 48 k-points, 384-point k-mesh for the density of states): 2.1 min on 16 vCPUs (Intel Xeon).", "Together these used 3.2 vCPU-hours."]}}